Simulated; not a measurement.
{"formula": "FeTaO4", "space_group": "C2/m", "property": "band gap", "method": {"name": "HSE06, without phonons or spin–orbit coupling, but for the values that name the coupling", "program": "dft", "known_error": "In our tests on 44 magnetic insulators of 3d metals, HSE06 missed the measured gap, mostly an edge of absorption, by 0.7 eV on average, and was usually too wide."}, "notes": ["Whether the gap is direct is judged in the zone of the magnetic cell, which is twice as large as the crystal's primitive cell and folds its bands.", "Excitations within a partly filled d shell can absorb light far below this gap.", "That is with the moments along c, and is only an estimate, since a magnet's band edges may be other states in the two methods.", "The remaining notes are on the crystal's structure and ground state.", "r²SCAN+U can choose the wrong magnetic order, or give one to a crystal that really has none."], "values": {"band_gap_eV": 3.83, "gap_type": "indirect", "least_direct_gap_eV": 3.96, "band_gap_with_spin_orbit_eV": 3.83, "sizes_of_the_largest_moments_within_atomic_spheres_μB": {"Fe": 3.96, "O": 0.1}}, "measured": ["Measured on FeTaO4 (P42/mnm): ordered moment 2.96 μB (for Fe, 77 K)."], "structure": {"cell": {"a": 12.554, "b": 3.843, "c": 6.672, "beta": 107.52}, "sites": [["Fe", "4i", 0.197, 0, 0.3061], ["Ta", "4i", 0.1042, 0, 0.7234], ["O", "4i", 0.0545, 0, 0.3687], ["O", "4i", 0.1372, 0, 0.008], ["O", "4i", 0.2563, 0, 0.6485], ["O", "4i", 0.3663, 0, 0.3]], "relaxed_in": "r²SCAN+U (U = 2.5 eV on Fe)", "starting_structure": "a calculated one from the Alexandria database"}, "ground_state": {"method": "r²SCAN+U", "program": "dft", "energy_above_hull_meV_per_atom": 9, "band_gap_eV": 2.83, "band_gap_with_spin_orbit_eV": 2.82, "magnetic_order": "antiferromagnetic"}, "notes_on_the_results": {"notes": ["Spin–orbit coupling doesn't change the gap in r²SCAN+U on this structure, and so is taken not to change HSE06's.", "The remaining notes are on the crystal's structure and ground state.", "The crystal lies 9 meV per atom above another structure of this formula, one from the Materials Project in space group P2/c."]}, "run_times": {"this_property": ["HSE06 single point with band energies (24 atoms, 24 k-points, bands at 6 k-points, spin-polarised): 63 s on 16 vCPUs (AMD EPYC)."]}}